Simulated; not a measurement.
{"formula": "V3B3C", "space_group": "Cmcm", "property": "plasma frequency and Fermi velocity", "method": {"name": "r²SCAN", "program": "The DFT code and BoltzTraP2 26.3.1", "known_error": "In our tests on 28 metals, its plasma frequencies missed the measured ones by 13% in the median and were mostly too high, most of all in the magnets Fe and FeSn, at 1.7 and 2.6 times the measured."}, "notes": ["BoltzTraP2 interpolated the bands from 880 irreducible k-points. The sums over the Fermi surface are at 300 K, without spin–orbit coupling. The plasma frequency is Drude's, unscreened. All electrons are taken to have one mean free path λ, which isn't calculated. Correlations that make electrons heavier are left out."], "values": {"plasma_frequency_eV": 3.55, "rms_fermi_velocity_1e5_m_per_s": 3.33, "resistivity_times_mean_free_path_1e-16_ohm_m2": 13.9, "lowest_plasma_frequency_eV": 2.16, "highest_plasma_frequency_eV": 4.17, "resistivity_times_mean_free_path_along_best_axis_1e-16_ohm_m2": 10.3, "resistivity_times_mean_free_path_along_worst_axis_1e-16_ohm_m2": 33.2}, "structure": {"cell": {"a": 3.006, "b": 26.727, "c": 2.957}, "sites": [["V", "4c", 0, 0.0482, 0.25], ["V", "4c", 0, 0.713, 0.25], ["V", "4c", 0, 0.86, 0.25], ["B", "4c", 0, 0.4191, 0.25], ["B", "4c", 0, 0.4838, 0.25], ["B", "4c", 0, 0.6166, 0.25], ["C", "4c", 0, 0.7875, 0.25]], "relaxed_in": "r²SCAN", "starting_structure": "a calculated one from the Open Quantum Materials Database"}, "ground_state": {"method": "r²SCAN", "program": "dft", "energy_above_hull_meV_per_atom": 21, "magnetic_order": "none"}, "notes_on_the_results": {"notes": ["The plasma frequency is 4.17 eV along c, 3.96 along a and 2.16 along b, with a root mean square of 3.55. On their own k-mesh, these sums have 0.37 states per eV and atom at the Fermi level.", "The resistivity times λ is 10.3 × 10⁻¹⁶ Ω m² along c, 11.2 along a and 33.2 along b, with a harmonic mean of 13.9."]}, "run_times": {"this_property": ["r²SCAN single point with band energies, 5 runs (14 atoms, 360 k-points): from 9 s (bands at 144 k-points) to 20 s (bands at 880 k-points) on 16 vCPUs (AMD EPYC), summing to 72 s.", "BoltzTraP2, band interpolation and Boltzmann transport, 3 runs (14 atoms, 8 bands): from 3 s (144 irreducible k-points) to 6 s (880 irreducible k-points) on 4 vCPUs (AMD EPYC), summing to 13 s.", "Together these used 20 vCPU-minutes."]}}